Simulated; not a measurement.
{"formula": "AuRhF6", "space_group": "R-3", "property": "a calculation that gave no result", "of": {"calculation": "a fit to the energies of spin orders", "settings": {"transition": "Curie"}}, "method": {"name": "a fit to the energies of spin orders, for the crystal as relaxed in r²SCAN", "program": "The DFT code for the ground state"}, "notes": ["The remaining notes are on the crystal's structure and ground state.", "The magnetic orders were compared without spin–orbit coupling, which is strong on Rh, and can change which is lowest.", "r²SCAN can choose the wrong magnetic order, or give one to a crystal that really has none."], "caution": "The crystal's structure or ground state is in some doubt; see the notes after the results.", "structure": {"cell": {"a": 5.013, "c": 14.342}, "sites": [["Au", "3a", 0, 0, 0], ["Rh", "3b", 0, 0, 0.5], ["F", "18f", 0.0126, 0.3225, 0.4212]], "relaxed_in": "r²SCAN", "starting_structure": "a calculated one, made by putting other elements into a structure from the Materials Project or the Crystallography Open Database and relaxing it with the learned potential PET-OMat"}, "ground_state": {"method": "r²SCAN", "program": "dft", "energy_above_hull_meV_per_atom": 51, "magnetic_order": "ferromagnetic"}, "notes_on_the_results": {"notes": ["The calculation in r²SCAN gave no ordering temperature. The couplings were to be fitted to the energies of collinear orders. 15 runs were made, in cells of up to 32 atoms, of which 10 are left out, for moments that changed their sizes or directions. The k-meshes have 48 to 200 points. That leaves too few to fix the couplings, so there are no values. Spins that turn over or change size with their order don't follow a Heisenberg model.", "The remaining notes are on the crystal's structure and ground state.", "Without a U, the gap in r²SCAN of a compound with moments on an open d shell can be several times too narrow."]}, "run_times": {"this_calculation": ["r²SCAN single point, 5 runs (spin-polarised): from 10 s (8 atoms, 200 k-points) to 17 s (16 atoms, 100 k-points) on 4 vCPUs (AMD EPYC), summing to 67 s.", "r²SCAN single point, 10 runs (spin-polarised): from 11 s (16 atoms, 90 k-points) to 20 s (32 atoms, 48 k-points) on 16 vCPUs (AMD EPYC), summing to 2.6 min.", "Together these used 46 vCPU-minutes."]}}